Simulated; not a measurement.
{"formula": "Ca6TeSe5", "space_group": "C2/m", "property": "dielectric response", "method": {"name": "r²SCAN perturbation theory for the field, and r²SCAN+rVV10 finite displacements for the vibrations, at 0 K", "program": "dft", "known_error": "In our tests against measurements, in r²SCAN, electronic permittivities of main-group and closed-shell compounds were typically 4% too high (65 crystals), and static ones under 20 were 4% off (85, mostly measured at room temperature)."}, "notes": ["The indices and the reflectance, at normal incidence, hold well below the gap and above the vibrations, and the polarisability is by Clausius and Mossotti's relation. A single permittivity is a mean over directions, and the single index and the reflectance follow from the mean electronic permittivity. The principal indices are listed lowest first, and the birefringence is their spread.", "Tensors have x along a and y in the plane of a and b, and a Born tensor is that of the atom at its site's listed position, with a row for each direction of the field. An element's sites are numbered in the structure's order.", "The listed frequencies are harmonic, at Γ and transverse, with each degenerate set given once. Stability away from Γ wasn't calculated.", "The values leave out spin–orbit coupling.", "The remaining notes are on the crystal's structure and ground state.", "The gap in r²SCAN+rVV10 is typically 20 to 30% too narrow, by our tests.", "With spin–orbit coupling a gap in r²SCAN+rVV10 is usually too narrow, so it needn't be nearer the real one than the gap without."], "values": {"static_permittivity": 11.1, "electronic_permittivity": 5.27, "ionic_permittivity": 5.85, "refractive_index": 2.3, "principal_refractive_indices": [2.295, 2.296, 2.296], "birefringence": 0.001, "reflectance_below_the_gap": 0.155, "electronic_polarisability_Å3_per_formula_unit": 45.1, "static_permittivity_tensor": [[11.1, 0, 0], [0, 11.1, 0], [0, 0, 11.1]], "electronic_permittivity_tensor": [[5.27, 0, 0], [0, 5.27, 0], [0, 0, 5.27]], "born_charges_e": [{"site": "Ca1", "mean": 2.34, "tensor": [[2.37, 0, -0.04], [0, 2.3, 0], [-0.04, 0, 2.34]]}, {"site": "Ca2", "mean": 2.33, "tensor": [[2.32, 0.04, 0.02], [0.03, 2.35, 0.03], [0.02, 0.03, 2.33]]}, {"site": "Te", "mean": -2.13, "tensor": [[-2.14, 0, -0.01], [0, -2.14, 0], [-0.01, 0, -2.12]]}, {"site": "Se1", "mean": -2.37, "tensor": [[-2.38, 0, 0.03], [0, -2.36, 0], [0.03, 0, -2.38]]}, {"site": "Se2", "mean": -2.38, "tensor": [[-2.39, 0, 0], [0, -2.38, 0], [0, 0, -2.38]]}, {"site": "Se3", "mean": -2.37, "tensor": [[-2.36, 0, -0.02], [0, -2.37, 0], [-0.01, 0, -2.37]]}], "infrared_active_frequencies_cm-1": [95, 98, 102, 111, 119, 119, 135, 136, 154, 157, 161, 170, 171, 178, 202, 202, 214, 221], "permittivity_that_each_adds": [0.03, 0.01, 0.01, 0.01, 0.0, 0.01, 0.05, 0.03, 0.01, 0.04, 0.31, 1.44, 1.48, 1.43, 0.52, 0.0, 0.32, 0.16], "other_optical_frequencies_cm-1": [111, 114, 117, 117, 134, 142, 147, 149, 171, 177, 182, 193, 206, 211, 256], "highest_polar_longitudinal_frequency_cm-1": 264}, "structure": {"cell": {"a": 7.333, "b": 12.696, "c": 7.328, "beta": 109.5}, "sites": [["Ca", "4i", 0.2591, 0, 0.7443], ["Ca", "8j", 0.2427, 0.3277, 0.7452], ["Te", "2a", 0, 0, 0], ["Se", "2d", 0, 0.5, 0.5], ["Se", "4g", 0, 0.3334, 0], ["Se", "4h", 0, 0.1649, 0.5]], "relaxed_in": "r²SCAN+rVV10", "starting_structure": "a calculated one from the Alexandria database"}, "ground_state": {"method": "r²SCAN+rVV10", "program": "dft", "energy_above_hull_meV_per_atom": 16, "magnetic_order": "none"}, "notes_on_the_results": {"notes": ["Of the 5.85 that the ions add to the mean permittivity, 1.48 comes from the vibration at 171 cm⁻¹ (kinetic energy 64% Ca and 36% Se), 1.44 from that at 170 cm⁻¹ (64% Ca and 36% Se) and 1.43 from that at 178 cm⁻¹ (73% Ca and 26% Se). The lowest vibration that adds 0.1 or more is at 161 cm⁻¹ (79% Ca and 19% Se), and adds 0.31. The polar vibrations' mean frequency, weighted by what each adds and taken over inverse squares, is 176 cm⁻¹.", "The lowest optical vibration's kinetic energy is 59% Te, 21% Ca and 20% Se, and the highest one's 100% Ca.", "The structure's symmetry forbids piezoelectricity."]}, "run_times": {"this_property": ["r²SCAN+rVV10 finite-difference Γ-point phonons with their ground state (12 atoms, 60 k-points): 63 s on 16 vCPUs (AMD EPYC).", "r²SCAN DFPT permittivity and Born charges with their ground state (12 atoms, 60 k-points, further k-points of its own for the field's response): 29 s on 16 vCPUs (AMD EPYC).", "Together these used 25 vCPU-minutes."]}}